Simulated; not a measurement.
{"material": "amorphous SiO₂/largely crystalline HfO₂ with an oxide layer of 75% Ge and 25% Dy", "family": "dipole layers between amorphous silica and largely crystalline hafnia", "design": {"dopant": "Dy", "codopant": "Ge", "share": 75}, "added_cations_1e14_per_cm2": {"Dy": 1.81, "Ge": 5.44}, "method": "Learned potentials made this structure. NEP89 quenched the two films, and PET-MAD relaxed them, and then, with every mass set to 25 u, melted the middle of the stack at 5000 K, held it at 3200 K for 4.5 ps, cooled it to 1400 K in 9 ps and then to 100 K, and relaxed it. r²SCAN in our DFT code at 500 eV (PAW, Γ point, dipole correction) then relaxed it for up to 12 steps, towards 0.12 eV/Å. Atoms tagged 0 stayed where the potentials put them, and those tagged 2 moved as one body. The undoped stacks' and crystalline oxides' values were calculated beforehand in our DFT code, with the same PAW files. A threshold shift is the vacuum step of a blank, which is the same stack with a layer of HfO₂, less this stack's. The learned potential is poor for open 4f shells, so it melted Y in place of Dy, and only the DFT relaxation tells the two apart. There Dy is trivalent, with its 4f electrons held in the core, so their levels are left out of the gap.", "check_against_measurements": "This method missed its check: for six elements, differences between mean shifts were 0.32 V off, where 0.25 was allowed and predicting no change gives 0.44. That supports a large change's direction, and not its size. The other quantities are unchecked. Measured with Dy alone, in other stacks: about −0.25 V from a 1 nm cap, of which an unknown share reached the interface (Van Elshocht et al., Journal of Vacuum Science and Technology B 27, 209, 2009). No measured shift was compared for Ge.", "limits": "There is no silicon channel, gate metal or fixed charge, and the layer was put at the interface by hand. The potentials have no explicit long-range electrostatics. PET-MAD's energies favour large dipoles more than r²SCAN's do, so it probably exaggerates differences between layers. The slab's free faces can set its gap. The melt's height is fixed by an assumed volume for each oxide, which the added thickness mostly repeats.", "note": "This is one small glass. Its step scatters from glass to glass by 0.6 to 1.2 V, depending on the layer, so only the mean of many is a prediction. A state's shares are as our DFT code divides it among the atoms, and another division would give other shares.", "caution": "Some of these results are doubtful; see the notes after them.", "zero_of_the_shifts": "The blank only adds HfO₂ to HfO₂, which should shift nothing, yet its vacuum step lies 0.26 ± 0.05 V from that of the stack with no layer, for an unknown cause. So the zero of these shifts is unsure by about that much, and those from the blank were mostly more negative than the measured ones. This layer's mean shift is negative from the blank and positive from the stack with no layer, so the calculation doesn't show which way it moves a threshold.", "threshold_shift_of_all_cells_V": {"mean": -0.14, "standard_error": 0.072, "cells": 127, "mean_from_the_stack_with_no_layer": 0.128}, "r2SCAN": {"vacuum_step_hafnia_less_silica_eV": -0.786, "slab_gap_eV": 3.922, "highest_filled_state_shares": {"Si": 0.0, "O": 0.93, "Hf": 0.07, "Ge": 0.0, "Dy": 0.0}, "lowest_empty_state_shares": {"Si": 0.1, "O": 0.59, "Hf": 0.1, "Ge": 0.21, "Dy": 0.0}, "threshold_shift_V": -0.819, "largest_force_left_eV_per_angstrom": 0.049, "dopants": {"Dy": {"effective_coordination_number": 6.26, "oxygen_bond_angstrom": 2.284, "share_of_its_oxygens_on_Si": 0.27, "share_of_its_oxygens_on_Hf": 0.73}, "Ge": {"effective_coordination_number": 3.98, "oxygen_bond_angstrom": 1.752, "share_of_its_oxygens_on_Si": 0.32, "share_of_its_oxygens_on_Hf": 0.55}}, "Si_O_Si_bridges": 43, "oxygens_on_one_Si": 10, "O_O_bonds": 0}, "structure_from_the_learned_potentials": {"cell_angstrom": [10.5, 10.5, 29.0], "elements": "Si Si O O Si O O Si O Si Si Si O O O O Si Si O O O O Si O O O O O Si O Si O O O O O Si O Si O Si O O O O O O O O O Si O Si Si Si Si O Si O O O O O Si Si O O O O O O Si O Hf O Hf O O O O O O O O O Hf O Hf Hf O O O O O O Hf Hf O Hf Hf O O O O O O Hf Hf O Hf Hf Hf O O Hf O Hf O O Hf O Hf O O Hf Hf O Hf O O O O O O Hf O O O O Hf O Hf O O O O O Ge Ge O O O Ge O Ge Dy O O O Ge O Dy O O O Ge O", "tags": "01100001000110100010110101011010010101101011100000010111000111101101010122212111112121121221121211112112222111212221222222221211222111221122111111111111111111111111111", "positions_angstrom": [[4.136, 7.156, 6.287], [8.389, 0.544, 13.577], [8.984, 4.39, 13.355], [8.192, 3.64, 8.606], [0.783, 10.255, 5.939], [3.46, 0.611, 8.971], [5.888, 6.121, 8.506], [3.09, 6.972, 11.409], [10.328, 5.417, 7.884], [1.398, 2.364, 6.433], [1.23, 7.497, 5.858], [5.349, 7.51, 13.258], [8.7, 9.977, 14.776], [1.045, 3.868, 6.009], [3.351, 2.707, 10.54], [9.166, 0.664, 8.804], [3.33, 0.616, 7.364], [4.938, 7.411, 8.903], [3.783, 7.313, 12.829], [4.761, 0.127, 6.825], [4.627, 0.386, 11.468], [1.616, 6.158, 18.531], [5.347, 4.935, 7.484], [1.644, 7.749, 11.493], [4.253, 4.158, 8.393], [7.032, 0.466, 12.72], [7.31, 9.97, 7.04], [1.434, 6.175, 9.592], [0.016, 7.84, 11.303], [4.71, 5.647, 6.168], [9.368, 3.795, 9.748], [0.608, 2.029, 7.814], [0.932, 1.259, 5.304], [0.976, 0.729, 10.311], [3.703, 7.352, 7.846], [5.357, 4.39, 11.132], [5.804, 9.42, 7.108], [5.505, 2.18, 9.665], [9.624, 5.239, 12.166], [8.168, 1.87, 6.659], [10.453, 1.492, 9.284], [9.794, 10.191, 6.536], [6.494, 3.571, 13.614], [9.519, 2.335, 10.372], [2.931, 5.324, 11.215], [0.265, 6.257, 5.415], [1.03, 7.616, 7.488], [5.348, 8.243, 6.04], [2.071, 10.156, 6.957], [5.714, 8.797, 8.612], [7.937, 3.423, 7.032], [0.598, 3.88, 9.635], [8.584, 0.428, 7.282], [4.216, 1.299, 10.21], [4.634, 3.569, 9.923], [1.474, 4.88, 10.584], [6.418, 3.913, 6.855], [10.377, 4.962, 6.322], [2.784, 7.264, 5.43], [4.218, 7.436, 10.338], [10.08, 9.294, 11.778], [8.849, 4.928, 10.763], [0.584, 7.807, 16.247], [0.256, 6.779, 8.653], [5.537, 10.31, 12.705], [9.695, 6.845, 12.297], [2.973, 2.084, 6.734], [9.938, 7.639, 9.747], [0.846, 8.879, 5.088], [0.659, 4.771, 11.995], [8.918, 4.305, 6.077], [7.965, 3.52, 14.229], [3.466, 0.454, 23.848], [10.085, 7.452, 22.384], [5.952, 2.202, 22.084], [8.531, 5.718, 19.771], [5.949, 5.701, 22.092], [6.249, 10.37, 16.509], [4.745, 10.358, 14.103], [4.364, 9.633, 18.006], [4.612, 4.1, 20.251], [9.648, 10.01, 17.581], [0.7, 9.2, 22.092], [9.359, 5.198, 17.855], [0.698, 5.703, 22.098], [4.598, 9.412, 15.894], [10.292, 2.352, 18.11], [2.172, 2.203, 23.476], [6.023, 0.383, 18.451], [8.714, 3.951, 23.853], [8.675, 2.207, 21.889], [7.059, 9.597, 19.509], [4.714, 0.436, 20.254], [3.428, 2.209, 21.892], [5.209, 2.297, 18.588], [10.085, 3.952, 22.381], [3.474, 2.188, 19.681], [3.356, 7.425, 16.435], [0.705, 4.181, 18.268], [8.949, 2.267, 19.733], [5.95, 9.201, 22.089], [0.479, 1.114, 15.669], [8.517, 7.758, 17.882], [3.426, 9.2, 21.896], [3.463, 3.952, 23.851], [8.672, 5.701, 21.896], [2.171, 5.701, 23.481], [3.406, 9.367, 19.771], [6.53, 5.452, 16.799], [8.906, 9.137, 19.468], [2.171, 9.2, 23.48], [9.229, 8.443, 16.198], [8.714, 0.454, 23.843], [8.712, 7.452, 23.854], [7.42, 9.2, 23.477], [1.828, 8.807, 18.53], [10.088, 0.452, 22.376], [6.273, 3.951, 23.902], [3.423, 5.701, 21.894], [7.422, 2.203, 23.473], [3.463, 7.451, 23.849], [4.838, 0.452, 22.378], [6.275, 0.454, 23.902], [1.023, 3.95, 23.908], [3.262, 5.673, 19.782], [7.42, 5.7, 23.479], [7.543, 3.733, 19.609], [5.876, 4.308, 18.596], [1.025, 0.453, 23.902], [1.022, 7.454, 23.912], [6.272, 7.452, 23.905], [1.796, 0.267, 13.046], [2.874, 2.277, 14.737], [2.223, 0.584, 19.748], [4.834, 3.952, 22.377], [8.674, 9.198, 21.894], [10.002, 4.059, 20.182], [4.054, 7.486, 20.218], [0.7, 2.204, 22.089], [4.835, 7.45, 22.378], [1.698, 4.254, 16.533], [4.657, 5.832, 16.014], [6.706, 6.036, 19.396], [2.16, 3.848, 19.618], [7.766, 1.486, 18.307], [5.917, 8.76, 12.437], [9.655, 7.404, 20.271], [8.267, 5.524, 16.488], [1.917, 0.804, 14.716], [8.59, 6.728, 15.326], [4.297, 5.616, 18.118], [6.306, 6.277, 12.817], [3.003, 3.093, 16.279], [9.655, 1.108, 12.742], [5.45, 4.746, 12.858], [1.248, 0.364, 17.765], [2.671, 10.185, 15.87], [9.76, 0.417, 20.21], [4.314, 5.083, 14.151], [1.855, 7.486, 17.366], [8.169, 1.924, 14.463], [8.91, 1.351, 16.485], [4.573, 3.812, 16.437], [2.706, 2.05, 17.676], [8.333, 3.869, 15.787], [0.447, 0.289, 11.935], [5.364, 7.666, 14.916]]}, "structure_after_r2SCAN": {"cell_angstrom": [10.5, 10.5, 29.0], "elements": "Si Si O O Si O O Si O Si Si Si O O O O Si Si O O O O Si O O O O O Si O Si O O O O O Si O Si O Si O O O O O O O O O Si O Si Si Si Si O Si O O O O O Si Si O O O O O O Si O Hf O Hf O O O O O O O O O Hf O Hf Hf O O O O O O Hf Hf O Hf Hf O O O O O O Hf Hf O Hf Hf Hf O O Hf O Hf O O Hf O Hf O O Hf Hf O Hf O O O O O O Hf O O O O Hf O Hf O O O O O Ge Ge O O O Ge O Ge Dy O O O Ge O Dy O O O Ge O", "tags": "01100001000110100010110101011010010101101011100000010111000111101101010122212111112121121221121211112112222111212221222222221211222111221122111111111111111111111111111", "positions_angstrom": [[4.136, 7.156, 6.287], [8.287, 0.794, 13.453], [8.717, 4.651, 13.251], [8.192, 3.64, 8.606], [0.783, 10.255, 5.939], [3.46, 0.611, 8.971], [5.888, 6.121, 8.506], [3.021, 7.146, 11.408], [10.328, 5.417, 7.884], [1.398, 2.364, 6.433], [1.23, 7.497, 5.858], [5.283, 7.726, 13.219], [8.524, 10.25, 14.672], [1.045, 3.868, 6.009], [3.312, 2.762, 10.52], [9.166, 0.664, 8.804], [3.33, 0.616, 7.364], [4.938, 7.411, 8.903], [3.708, 7.645, 12.78], [4.761, 0.127, 6.825], [4.529, 0.411, 11.42], [1.406, 6.56, 18.358], [5.347, 4.935, 7.484], [1.581, 7.935, 11.408], [4.253, 4.158, 8.393], [6.958, 0.719, 12.553], [7.31, 9.97, 7.04], [1.414, 6.221, 9.63], [-0.049, 7.989, 11.22], [4.71, 5.647, 6.168], [9.398, 3.849, 9.718], [0.608, 2.029, 7.814], [0.932, 1.259, 5.304], [0.98, 0.774, 10.279], [3.703, 7.352, 7.846], [5.245, 4.536, 11.078], [5.804, 9.42, 7.108], [5.485, 2.227, 9.699], [9.515, 5.397, 12.101], [8.168, 1.87, 6.659], [10.445, 1.507, 9.264], [9.794, 10.191, 6.536], [6.235, 3.743, 13.556], [9.525, 2.382, 10.326], [2.836, 5.487, 11.372], [0.265, 6.257, 5.415], [1.03, 7.616, 7.488], [5.348, 8.243, 6.04], [2.071, 10.156, 6.957], [5.714, 8.797, 8.612], [7.937, 3.423, 7.032], [0.63, 3.937, 9.696], [8.584, 0.428, 7.282], [4.17, 1.355, 10.194], [4.608, 3.611, 9.921], [1.43, 4.969, 10.68], [6.418, 3.913, 6.855], [10.377, 4.962, 6.322], [2.784, 7.264, 5.43], [4.193, 7.454, 10.322], [9.993, 9.436, 11.693], [8.85, 5.033, 10.655], [0.383, 8.188, 16.086], [0.256, 6.779, 8.653], [5.51, 10.479, 12.641], [9.63, 6.994, 12.203], [2.973, 2.084, 6.734], [9.916, 7.709, 9.666], [0.846, 8.879, 5.088], [0.538, 4.862, 12.044], [8.918, 4.305, 6.077], [7.723, 3.754, 14.117], [3.242, 0.89, 23.674], [9.861, 7.888, 22.21], [5.728, 2.639, 21.91], [8.345, 6.175, 19.556], [5.725, 6.138, 21.918], [6.135, 10.695, 16.404], [4.708, 10.596, 14.019], [4.208, 10.004, 17.876], [4.401, 4.522, 20.083], [9.459, 10.36, 17.446], [0.476, 9.636, 21.918], [9.183, 5.565, 17.639], [0.474, 6.139, 21.924], [4.468, 9.719, 15.811], [10.119, 2.738, 17.923], [1.948, 2.639, 23.302], [5.852, 0.77, 18.323], [8.49, 4.387, 23.679], [8.451, 2.644, 21.715], [6.86, 9.976, 19.38], [4.518, 0.84, 20.092], [3.204, 2.645, 21.718], [5.04, 2.687, 18.468], [9.861, 4.388, 22.207], [3.281, 2.594, 19.515], [3.163, 7.807, 16.274], [0.536, 4.575, 18.066], [8.788, 2.7, 19.56], [5.726, 9.637, 21.915], [0.321, 1.439, 15.531], [8.332, 8.096, 17.817], [3.202, 9.636, 21.722], [3.239, 4.388, 23.677], [8.448, 6.137, 21.722], [1.947, 6.137, 23.307], [3.212, 9.772, 19.612], [6.337, 5.828, 16.652], [8.712, 9.563, 19.351], [1.947, 9.637, 23.306], [9.012, 8.758, 16.111], [8.49, 0.891, 23.669], [8.488, 7.888, 23.68], [7.196, 9.636, 23.303], [1.644, 9.203, 18.373], [9.864, 0.888, 22.202], [6.049, 4.387, 23.728], [3.199, 6.137, 21.72], [7.198, 2.639, 23.299], [3.238, 7.887, 23.675], [4.614, 0.889, 22.204], [6.051, 0.89, 23.728], [0.799, 4.386, 23.734], [3.05, 6.083, 19.617], [7.196, 6.137, 23.305], [7.397, 4.159, 19.353], [5.688, 4.699, 18.454], [0.801, 0.889, 23.728], [0.798, 7.89, 23.738], [6.048, 7.889, 23.731], [1.721, 0.441, 13.01], [2.728, 2.598, 14.591], [2.034, 0.991, 19.6], [4.61, 4.388, 22.203], [8.45, 9.634, 21.72], [9.822, 4.502, 19.989], [3.842, 7.893, 20.042], [0.476, 2.64, 21.915], [4.611, 7.886, 22.204], [1.595, 4.652, 16.357], [4.437, 6.173, 15.906], [6.493, 6.431, 19.266], [1.966, 4.247, 19.428], [7.601, 1.85, 18.182], [5.966, 8.94, 12.441], [9.484, 7.835, 20.117], [8.058, 5.813, 16.295], [1.784, 1.115, 14.634], [8.419, 7.049, 15.184], [4.087, 6.015, 17.955], [6.139, 6.428, 12.769], [2.866, 3.45, 16.117], [9.603, 1.275, 12.658], [5.212, 4.937, 12.804], [1.047, 0.755, 17.644], [2.561, 10.54, 15.795], [9.583, 0.846, 20.041], [4.073, 5.351, 14.056], [1.661, 7.892, 17.2], [8.059, 2.189, 14.295], [8.726, 1.667, 16.359], [4.441, 4.146, 16.335], [2.535, 2.422, 17.514], [8.065, 4.133, 15.67], [0.389, 0.406, 11.899], [5.265, 7.918, 14.864]]}, "notes_on_the_results": {"known_limit": "Where our DFT code holds a lanthanide's 4f shell in the core, it uses pslibrary's PAW files with an added f projector. That projector was set by agreement with VASP, so a repeat in VASP isn't wholly independent. "}, "run_times": ["melt and quench of 2 cells with the learned potential PET-MAD, 64 runs (167 atoms): 2,056 to 4,812 s each on 4 vCPUs (AMD EPYC, Intel Xeon).", "r²SCAN relaxation in our DFT code, 127 runs (167 atoms): 103 to 2,742 s each on 16 vCPUs (AMD EPYC, Intel Xeon).", "HSE06 single point in our DFT code, 4 runs (167 atoms): 572 to 2,752 s each on 16 vCPUs (AMD EPYC, Intel Xeon)."]}